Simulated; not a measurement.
{"formula": "Mg3PdGa3", "space_group": "C2/m", "property": "surface energy and work function", "of": {"face": "(0 0 1)", "termination": "MgGa, with Ga at 2.14 Å beneath it as cut"}, "method": {"name": "r²SCAN on a slab", "program": "dft", "known_error": "In our r²SCAN tests, work functions were 0.2 eV too low on average and up to 0.7 (37 faces of 16 crystals), and five elements' mean surface energies within 21% of measurement; compounds' are untested."}, "notes": ["The surface stress is rough: in our test on one face of a metal, it went from 0.8 to 1.9 N/m with the mesh and the thickness.", "The cut breaks 23.5 Mg–Ga (2.89 Å), 11.7 Mg–Mg (3.36 Å) and 5.9 Ga–Ga (2.64 Å) bonds per nm², for the two new faces together.", "The slab is bare and stoichiometric. A learned potential (PET-OMat) chose its cut and starting positions, from which r²SCAN relaxed it. A reconstruction may have been missed, and no other thickness was tried."], "values": {"surface_energy_J_per_m2": 0.85, "work_function_eV": 4.21, "tensile_surface_stress_averaged_over_directions_N_per_m": 1.6, "outer_atoms_move_out_from_slab_middle_A": {"Mg": 0.01, "Ga": 0.09}}, "structure": {"cell": {"a": 10.101, "b": 3.373, "c": 15.252, "beta": 104.79}, "sites": [["Mg", "4i", 0.0055, 0, 0.132], ["Mg", "4i", 0.1285, 0, 0.4247], ["Mg", "4i", 0.2472, 0, 0.7297], ["Pd", "4i", 0.2865, 0, 0.1342], ["Ga", "4i", 0.3548, 0, 0.9776], ["Ga", "4i", 0.3973, 0, 0.4263], ["Ga", "4i", 0.485, 0, 0.2803]], "relaxed_in": "r²SCAN", "starting_structure": "a calculated one from the Alexandria database", "slab": {"atoms": 14, "thickness_A": 14.7, "surface_cell": {"a": 3.37, "b": 5.32, "gamma": 108.5}}}, "ground_state": {"method": "r²SCAN", "program": "dft", "energy_above_hull_meV_per_atom": 11, "magnetic_order": "none"}, "run_times": {"this_property": ["The learned potential PET-OMat, first guess at the structure, which DFT may not use (14 atoms): 17 s on 4 vCPUs (Intel Xeon).", "The learned potential PET-OMat, screening and relaxations of candidate slabs, 3 runs (at most 112 atoms): from 21 s (1 face) to 6.2 min (16 faces) on 16 vCPUs, summing to 8.3 min.", "r²SCAN relaxation in a fixed cell, 4 runs (cell with vacuum): from 13 s (14 atoms, 121 k-points, 4 steps) to 73 s (42 atoms, 33 k-points, 5 steps) on 16 vCPUs (Intel Xeon), summing to 3.4 min.", "r²SCAN single point, 7 runs: from 32 s (14 atoms, 289 k-points, cell with vacuum) to 92 s (42 atoms, 68 k-points, cell with vacuum) on 16 vCPUs (Intel Xeon), summing to 8.5 min.", "Together these used 5.4 vCPU-hours.", "These runs were for 4 cuts of its faces together."]}}